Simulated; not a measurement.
{"formula": "K", "space_group": "Fm-3m", "property": "plasma frequency and Fermi velocity", "method": {"name": "r²SCAN", "program": "The DFT code and BoltzTraP2 26.3.1", "known_error": "In our tests on 28 metals, its plasma frequencies missed the measured ones by 13% in the median and were mostly too high, most of all in the magnets Fe and FeSn, at 1.7 and 2.6 times the measured."}, "notes": ["BoltzTraP2 interpolated the bands from 220 irreducible k-points. The sums over the Fermi surface are at 300 K, without spin–orbit coupling. The plasma frequency is Drude's, unscreened. All electrons are taken to have one mean free path λ, which isn't calculated. Correlations that make electrons heavier are left out."], "values": {"plasma_frequency_eV": 4.25, "rms_fermi_velocity_1e5_m_per_s": 8.47, "resistivity_times_mean_free_path_1e-16_ohm_m2": 23.0}, "measured": ["Measured on K (Im-3m): plasma energy 3.84 eV (300 K, extrapolated from infrared, Drude fit from infrared).", "Measured on K (Im-3m): plasma energy 3.9 eV."], "structure": {"cell": {"a": 6.747}, "sites": [["K", "4a", 0, 0, 0]], "relaxed_in": "r²SCAN", "starting_structure": "a calculated one from the Materials Project"}, "ground_state": {"method": "r²SCAN", "program": "dft", "energy_above_hull_meV_per_atom": 0, "magnetic_order": "none"}, "notes_on_the_results": {"notes": ["On their own k-mesh, these sums have 0.74 states per eV and atom at the Fermi level."]}, "run_times": {"this_property": ["r²SCAN single point with band energies, 5 runs (1 atom, 8×8×8 k-mesh): from 7 s (bands at 45 k-points) to 10 s (bands at 320 k-points) on 4 vCPUs (AMD EPYC), summing to 44 s.", "BoltzTraP2, band interpolation and Boltzmann transport, 3 runs (1 atom): from 5 s (1 band, 220 irreducible k-points) to 6 s (2 bands, 104 irreducible k-points) on 4 vCPUs (Intel Xeon), summing to 17 s.", "Together these used 4.1 vCPU-minutes."]}}